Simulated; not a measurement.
{"material": "amorphous Pr₀.₆La₀.₄O₁.₀₉N₀.₂₇ on 4H-SiC", "family": "amorphous insulators on GaN and silicon carbide", "design": {"channel": "4H-SiC", "host": "Pr", "guest": "La", "share": 0.4, "nitrogen": 0.2}, "what": "one periodic stack of amorphous Pr₀.₆La₀.₄O₁.₀₉N₀.₂₇ and 4H-SiC(0001), with two interfaces", "formula": "La15Pr22C120H24N13O48Si120", "method": "Quenched from the melt with the learned potential PET-MAD, and partly relaxed in r²SCAN (our DFT code) with the channel's inner planes held. The barriers use this stack's line-up, HSE06 edges for the channel, and dielectric-dependent PBE0 edges for the vibrating glass. The channel is two mirrored halves, whose backs are capped with hydrogen and face each other across a gap.", "check_against_measurements": {"summary": "Barriers for holes were compared with 18 photoemission values from three groups, mostly of simple oxides on GaN. A change of insulator within one group's values was 0.63 eV off, against 1.03 eV for predicting no change, but among the metal oxides alone it was hardly better than predicting no change. Barriers for electrons failed the same check (1.6 eV off, no better than no change), and oxynitrides, the interface's own dipole and the other properties are unchecked.", "properties": {"barrier for holes": {"bar": "missed, with an error in a change of 0.63 eV, where 0.5 was allowed and predicting no change gives 1.03", "least_change_taken_as_resolved": "0.65 eV"}}, "failed": {"barrier for electrons": "an error in a change of 1.63 eV, against a bar of 0.50 and 1.60 for predicting no change"}}, "known_limit": "Against 12 measured cases on GaN and SiC, ten of this method's conduction edges were within about 0.8 eV, as often high as low. MgO's was about 3 eV too low, and that of an oxide of Al and Ti 1.5 eV too high. So a change in the barrier for electrons between insulators was no better than predicting none. Where our DFT code holds a lanthanide's 4f shell in the core, it uses pslibrary's PAW files with an added f projector. That projector was set by agreement with VASP, so a repeat in VASP isn't wholly independent.", "caveats": ["The learned potential treated Pr as La. DFT has Pr with its 4f shell in the core, so the edges leave out any 4f levels.", "By our own rule, a cell is partly crystallised if its cations' strongest Bragg peak is over half a perfect crystal's. Glassy ones have 0.15 to 0.4 of it, and some lie between.", "The hybrid's gaps of these glasses can miss those of real films by about 2 eV either way. Silica's is 9.9 eV against a measured 8.9 (Afanas'ev and Stesmans, 2000), and MgO's barriers on GaN are 2.3 eV for holes and 0.1 for electrons, against a measured 1.2 and 2.8 (Supardan and colleagues, 2019)."], "quench_ps": 13.8, "partly_crystallised": false, "strongest_bragg_peak_of_the_cations": 0.26, "barriers_ev": {"electrons": -0.775, "holes": 0.955}, "r2scan_gap_at_one_k_point_ev": 1.663, "largest_force_left_ev_angstrom": 0.259, "structure_from_learned_potential": {"lattice_angstrom": [[9.228, 5.328, 0.0], [-9.228, 5.328, 0.0], [0.0, 0.0, 48.849]], "sites_fractional": [["Si", 0.9951, 0.4936, 0.5651], ["Si", 0.1771, 0.8299, 0.5629], ["Si", 0.9993, 0.0112, 0.5605], ["Si", 0.1646, 0.3339, 0.5629], ["Si", 0.3415, 0.6683, 0.5601], ["Si", 0.3277, 0.1594, 0.5641], ["Si", 0.5073, 0.5055, 0.5626], ["Si", 0.6679, 0.8556, 0.5586], ["Si", 0.5216, 0.9997, 0.5587], ["Si", 0.659, 0.328, 0.5603], ["Si", 0.8403, 0.6806, 0.5632], ["Si", 0.8127, 0.147, 0.5592], ["C", 0.1659, 0.6598, 0.5496], ["C", 0.343, 0.9985, 0.5503], ["C", 0.1685, 0.1704, 0.5486], ["C", 0.3351, 0.4986, 0.5491], ["C", 0.4973, 0.83, 0.5447], ["C", 0.4956, 0.3326, 0.5491], ["C", 0.6712, 0.6786, 0.5502], ["C", 0.8371, 0.0015, 0.5447], ["C", 0.6673, 0.1722, 0.5452], ["C", 0.8311, 0.5036, 0.5508], ["C", 0.0102, 0.8422, 0.5502], ["C", 0.9914, 0.3255, 0.5507], ["Si", 0.166, 0.6651, 0.5103], ["Si", 0.3353, 0.9998, 0.5103], ["Si", 0.1674, 0.1679, 0.51], ["Si", 0.3335, 0.499, 0.51], ["Si", 0.499, 0.8324, 0.5076], ["Si", 0.4983, 0.333, 0.5102], ["Si", 0.6675, 0.6689, 0.5101], ["Si", 0.8344, 0.0003, 0.5076], ["Si", 0.6668, 0.168, 0.5079], ["Si", 0.8333, 0.5011, 0.5107], ["Si", 0.0022, 0.8349, 0.5104], ["Si", 0.9981, 0.3318, 0.5105], ["C", 0.1667, 0.5, 0.4967], ["C", 0.3333, 0.8333, 0.4967], ["C", 0.1667, 1.0, 0.4967], ["C", 0.3333, 0.3333, 0.4967], ["C", 0.5, 0.6667, 0.4967], ["C", 0.5, 0.1667, 0.4967], ["C", 0.6667, 0.5, 0.4967], ["C", 0.8333, 0.8333, 0.4967], ["C", 0.6667, 1.0, 0.4967], ["C", 0.8333, 0.3333, 0.4967], ["C", 0.0, 0.6667, 0.4967], ["C", 0.0, 0.1667, 0.4967], ["Si", 0.1667, 0.5, 0.4579], ["Si", 0.3333, 0.8333, 0.4579], ["Si", 0.1667, 1.0, 0.4579], ["Si", 0.3333, 0.3333, 0.4579], ["Si", 0.5, 0.6667, 0.4579], ["Si", 0.5, 0.1667, 0.4579], ["Si", 0.6667, 0.5, 0.4579], ["Si", 0.8333, 0.8333, 0.4579], ["Si", 0.6667, 1.0, 0.4579], ["Si", 0.8333, 0.3333, 0.4579], ["Si", 0.0, 0.6667, 0.4579], ["Si", 0.0, 0.1667, 0.4579], ["C", 0.1667, 0.6667, 0.445], ["C", 0.3333, 0.0, 0.445], ["C", 0.1667, 0.1667, 0.445], ["C", 0.3333, 0.5, 0.445], ["C", 0.5, 0.8333, 0.445], ["C", 0.5, 0.3333, 0.445], ["C", 0.6667, 0.6667, 0.445], ["C", 0.8333, 0.0, 0.445], ["C", 0.6667, 0.1667, 0.445], ["C", 0.8333, 0.5, 0.445], ["C", 0.0, 0.8333, 0.445], ["C", 0.0, 0.3333, 0.445], ["Si", 0.1667, 0.6667, 0.4064], ["Si", 0.3333, 0.0, 0.4064], ["Si", 0.1667, 0.1667, 0.4064], ["Si", 0.3333, 0.5, 0.4064], ["Si", 0.5, 0.8333, 0.4064], ["Si", 0.5, 0.3333, 0.4064], ["Si", 0.6667, 0.6667, 0.4064], ["Si", 0.8333, 0.0, 0.4064], ["Si", 0.6667, 0.1667, 0.4064], ["Si", 0.8333, 0.5, 0.4064], ["Si", 0.0, 0.8333, 0.4064], ["Si", 0.0, 0.3333, 0.4064], ["C", 1.0, 0.5, 0.3936], ["C", 0.1667, 0.8333, 0.3936], ["C", 0.0, 0.0, 0.3936], ["C", 0.1667, 0.3333, 0.3936], ["C", 0.3333, 0.6667, 0.3936], ["C", 0.3333, 0.1667, 0.3936], ["C", 0.5, 0.5, 0.3936], ["C", 0.6667, 0.8333, 0.3936], ["C", 0.5, 1.0, 0.3936], ["C", 0.6667, 0.3333, 0.3936], ["C", 0.8333, 0.6667, 0.3936], ["C", 0.8333, 0.1667, 0.3936], ["Si", 1.0, 0.5, 0.3548], ["Si", 0.1667, 0.8333, 0.3548], ["Si", 0.0, 0.0, 0.3548], ["Si", 0.1667, 0.3333, 0.3548], ["Si", 0.3333, 0.6667, 0.3548], ["Si", 0.3333, 0.1667, 0.3548], ["Si", 0.5, 0.5, 0.3548], ["Si", 0.6667, 0.8333, 0.3548], ["Si", 0.5, 1.0, 0.3548], ["Si", 0.6667, 0.3333, 0.3548], ["Si", 0.8333, 0.6667, 0.3548], ["Si", 0.8333, 0.1667, 0.3548], ["C", 0.1667, 0.6667, 0.3419], ["C", 0.3333, 0.0, 0.3419], ["C", 0.1667, 0.1667, 0.3419], ["C", 0.3333, 0.5, 0.3419], ["C", 0.5, 0.8333, 0.3419], ["C", 0.5, 0.3333, 0.3419], ["C", 0.6667, 0.6667, 0.3419], ["C", 0.8333, 0.0, 0.3419], ["C", 0.6667, 0.1667, 0.3419], ["C", 0.8333, 0.5, 0.3419], ["C", 0.0, 0.8333, 0.3419], ["C", 0.0, 0.3333, 0.3419], ["H", 0.1667, 0.6667, 0.32], ["H", 0.3333, 0.0, 0.32], ["H", 0.1667, 0.1667, 0.32], ["H", 0.3333, 0.5, 0.32], ["H", 0.5, 0.8333, 0.32], ["H", 0.5, 0.3333, 0.32], ["H", 0.6667, 0.6667, 0.32], ["H", 0.8333, 0.0, 0.32], ["H", 0.6667, 0.1667, 0.32], ["H", 0.8333, 0.5, 0.32], ["H", 0.0, 0.8333, 0.32], ["H", 0.0, 0.3333, 0.32], ["Si", 0.0132, 0.5033, 0.0004], ["Si", 0.1798, 0.8321, 0.0005], ["Si", 0.997, 0.0012, 0.0007], ["Si", 0.1619, 0.3258, 0.0003], ["Si", 0.3385, 0.6689, 0.0002], ["Si", 0.3229, 0.1571, 0.0009], ["Si", 0.4965, 0.4973, 0.9976], ["Si", 0.6679, 0.8417, 0.9976], ["Si", 0.5042, 0.0091, 0.0009], ["Si", 0.6649, 0.3346, 0.0006], ["Si", 0.8414, 0.6675, 0.9948], ["Si", 0.8326, 0.1776, 0.0011], ["C", 0.1732, 0.6673, 0.0141], ["C", 0.3359, 0.0007, 0.0142], ["C", 0.1629, 0.1636, 0.0142], ["C", 0.3324, 0.4976, 0.0119], ["C", 0.503, 0.838, 0.0124], ["C", 0.495, 0.3314, 0.0119], ["C", 0.6691, 0.6688, 0.009], ["C", 0.8315, 0.0046, 0.0123], ["C", 0.6671, 0.172, 0.0144], ["C", 0.8385, 0.5019, 0.011], ["C", 0.0053, 0.8338, 0.0107], ["C", 0.0027, 0.3349, 0.014], ["Si", 0.1678, 0.6667, 0.0521], ["Si", 0.3337, 0.0, 0.0521], ["Si", 0.1659, 0.1661, 0.0521], ["Si", 0.3334, 0.4995, 0.0511], ["Si", 0.5008, 0.8341, 0.0513], ["Si", 0.4989, 0.3333, 0.0511], ["Si", 0.6674, 0.6671, 0.0498], ["Si", 0.8325, 0.0005, 0.0513], ["Si", 0.6667, 0.1677, 0.0522], ["Si", 0.8345, 0.501, 0.0506], ["Si", 0.0006, 0.8327, 0.0506], ["Si", 0.0005, 0.3336, 0.052], ["C", 0.1667, 0.5, 0.0643], ["C", 0.3333, 0.8333, 0.0643], ["C", 0.1667, 1.0, 0.0643], ["C", 0.3333, 0.3333, 0.0643], ["C", 0.5, 0.6667, 0.0643], ["C", 0.5, 0.1667, 0.0643], ["C", 0.6667, 0.5, 0.0643], ["C", 0.8333, 0.8333, 0.0643], ["C", 0.6667, 1.0, 0.0643], ["C", 0.8333, 0.3333, 0.0643], ["C", 0.0, 0.6667, 0.0643], ["C", 0.0, 0.1667, 0.0643], ["Si", 0.1667, 0.5, 0.1031], ["Si", 0.3333, 0.8333, 0.1031], ["Si", 0.1667, 1.0, 0.1031], ["Si", 0.3333, 0.3333, 0.1031], ["Si", 0.5, 0.6667, 0.1031], ["Si", 0.5, 0.1667, 0.1031], ["Si", 0.6667, 0.5, 0.1031], ["Si", 0.8333, 0.8333, 0.1031], ["Si", 0.6667, 1.0, 0.1031], ["Si", 0.8333, 0.3333, 0.1031], ["Si", 0.0, 0.6667, 0.1031], ["Si", 0.0, 0.1667, 0.1031], ["C", 0.1667, 0.6667, 0.116], ["C", 0.3333, 0.0, 0.116], ["C", 0.1667, 0.1667, 0.116], ["C", 0.3333, 0.5, 0.116], ["C", 0.5, 0.8333, 0.116], ["C", 0.5, 0.3333, 0.116], ["C", 0.6667, 0.6667, 0.116], ["C", 0.8333, 0.0, 0.116], ["C", 0.6667, 0.1667, 0.116], ["C", 0.8333, 0.5, 0.116], ["C", 0.0, 0.8333, 0.116], ["C", 0.0, 0.3333, 0.116], ["Si", 0.1667, 0.6667, 0.1546], ["Si", 0.3333, 0.0, 0.1546], ["Si", 0.1667, 0.1667, 0.1546], ["Si", 0.3333, 0.5, 0.1546], ["Si", 0.5, 0.8333, 0.1546], ["Si", 0.5, 0.3333, 0.1546], ["Si", 0.6667, 0.6667, 0.1546], ["Si", 0.8333, 0.0, 0.1546], ["Si", 0.6667, 0.1667, 0.1546], ["Si", 0.8333, 0.5, 0.1546], ["Si", 0.0, 0.8333, 0.1546], ["Si", 0.0, 0.3333, 0.1546], ["C", 1.0, 0.5, 0.1674], ["C", 0.1667, 0.8333, 0.1674], ["C", 0.0, 0.0, 0.1674], ["C", 0.1667, 0.3333, 0.1674], ["C", 0.3333, 0.6667, 0.1674], ["C", 0.3333, 0.1667, 0.1674], ["C", 0.5, 0.5, 0.1674], ["C", 0.6667, 0.8333, 0.1674], ["C", 0.5, 1.0, 0.1674], ["C", 0.6667, 0.3333, 0.1674], ["C", 0.8333, 0.6667, 0.1674], ["C", 0.8333, 0.1667, 0.1674], ["Si", 1.0, 0.5, 0.2062], ["Si", 0.1667, 0.8333, 0.2062], ["Si", 0.0, 0.0, 0.2062], ["Si", 0.1667, 0.3333, 0.2062], ["Si", 0.3333, 0.6667, 0.2062], ["Si", 0.3333, 0.1667, 0.2062], ["Si", 0.5, 0.5, 0.2062], ["Si", 0.6667, 0.8333, 0.2062], ["Si", 0.5, 1.0, 0.2062], ["Si", 0.6667, 0.3333, 0.2062], ["Si", 0.8333, 0.6667, 0.2062], ["Si", 0.8333, 0.1667, 0.2062], ["C", 0.1667, 0.6667, 0.2191], ["C", 0.3333, 0.0, 0.2191], ["C", 0.1667, 0.1667, 0.2191], ["C", 0.3333, 0.5, 0.2191], ["C", 0.5, 0.8333, 0.2191], ["C", 0.5, 0.3333, 0.2191], ["C", 0.6667, 0.6667, 0.2191], ["C", 0.8333, 0.0, 0.2191], ["C", 0.6667, 0.1667, 0.2191], ["C", 0.8333, 0.5, 0.2191], ["C", 0.0, 0.8333, 0.2191], ["C", 0.0, 0.3333, 0.2191], ["H", 0.1667, 0.6667, 0.241], ["H", 0.3333, 0.0, 0.241], ["H", 0.1667, 0.1667, 0.241], ["H", 0.3333, 0.5, 0.241], ["H", 0.5, 0.8333, 0.241], ["H", 0.5, 0.3333, 0.241], ["H", 0.6667, 0.6667, 0.241], ["H", 0.8333, 0.0, 0.241], ["H", 0.6667, 0.1667, 0.241], ["H", 0.8333, 0.5, 0.241], ["H", 0.0, 0.8333, 0.241], ["H", 0.0, 0.3333, 0.241], ["N", 0.7954, 0.9611, 0.6546], ["O", 0.9841, 0.9833, 0.9064], ["La", 0.6621, 0.0304, 0.6826], ["O", 0.4643, 0.649, 0.7764], ["N", 0.7257, 0.238, 0.6518], ["O", 0.8563, 0.7045, 0.5967], ["N", 0.019, 0.7106, 0.7185], ["O", 0.0239, 0.9992, 0.7202], ["O", 0.001, 0.3563, 0.912], ["Pr", 0.7905, 0.9166, 0.8722], ["La", 0.9275, 0.1906, 0.6295], ["Pr", 0.4562, 0.5318, 0.8705], ["N", 0.3548, 0.9939, 0.7279], ["O", 0.2112, 0.8271, 0.9677], ["Pr", 0.9223, 0.1044, 0.745], ["Pr", 0.618, 0.3544, 0.6805], ["N", 0.666, 0.9993, 0.5844], ["O", 0.3462, 0.0462, 0.9101], ["La", 0.3462, 0.3437, 0.6241], ["O", 0.4079, 0.5764, 0.6472], ["O", 0.6833, 0.0054, 0.9048], ["La", 0.6638, 0.6799, 0.9348], ["Pr", 0.2987, 0.4073, 0.7578], ["O", 0.0057, 0.1449, 0.8543], ["Pr", 0.2387, 0.4767, 0.9362], ["O", 0.1024, 0.9106, 0.6667], ["O", 0.6651, 0.3567, 0.9033], ["Pr", 0.8993, 0.1131, 0.9363], ["O", 0.6446, 0.5703, 0.8296], ["La", 0.78, 0.5268, 0.8614], ["O", 0.3095, 0.2108, 0.8411], ["O", 0.4829, 0.4848, 0.9633], ["N", 0.3002, 0.1313, 0.5983], ["Pr", 0.6867, 0.734, 0.797], ["N", 0.9903, 0.4855, 0.6003], ["O", 0.9692, 0.0295, 0.5932], ["Pr", 0.7714, 0.1483, 0.8104], ["O", 0.3857, 0.696, 0.5927], ["O", 0.3398, 0.6928, 0.7191], ["O", 0.0464, 0.5094, 0.9674], ["O", 0.3531, 0.6735, 0.9667], ["O", 0.7274, 0.3092, 0.7182], ["La", 0.0848, 0.8968, 0.9427], ["O", 0.1362, 0.5736, 0.673], ["O", 0.5891, 0.1252, 0.7812], ["N", 0.2952, 0.1986, 0.7763], ["O", 0.64, 0.2909, 0.5932], ["Pr", 0.2512, 0.7396, 0.8339], ["Pr", 0.3123, 0.5167, 0.6893], ["La", 0.1244, 0.8979, 0.7538], ["Pr", 0.8548, 0.4416, 0.9402], ["O", 0.0039, 0.2479, 0.7878], ["O", 0.1619, 0.3419, 0.5964], ["La", 0.9756, 0.4784, 0.711], ["Pr", 0.2127, 0.1532, 0.6883], ["Pr", 0.4132, 0.1158, 0.8117], ["La", 0.5954, 0.7826, 0.6266], ["O", 0.2659, 0.5429, 0.8501], ["La", 0.4882, 0.0889, 0.6245], ["Pr", 0.0212, 0.3771, 0.8648], ["Pr", 0.0967, 0.1254, 0.81], ["N", 0.7637, 0.2742, 0.848], ["O", 0.2898, 0.1262, 0.9681], ["O", 0.027, 0.6096, 0.8546], ["O", 0.6682, 0.862, 0.9634], ["O", 0.5317, 0.5173, 0.5958], ["O", 0.1447, 0.3006, 0.9672], ["La", 0.2039, 0.12, 0.8815], ["O", 0.4388, 0.6578, 0.9107], ["N", 0.7064, 0.6786, 0.8864], ["O", 0.1875, 0.8172, 0.5968], ["O", 0.1064, 0.3481, 0.7253], ["O", 0.6553, 0.335, 0.967], ["O", 0.9842, 0.002, 0.9671], ["Pr", 0.2613, 0.8319, 0.6889], ["O", 0.9347, 0.9318, 0.7799], ["N", 0.4582, 0.8835, 0.6531], ["O", 0.268, 0.8693, 0.7927], ["La", 0.4478, 0.8687, 0.9365], ["O", 0.1414, 0.2706, 0.6574], ["Pr", 0.2076, 0.6236, 0.6245], ["Pr", 0.5076, 0.2206, 0.7444], ["La", 0.4565, 0.854, 0.754], ["O", 0.4047, 0.9693, 0.8494], ["O", 0.7749, 0.5831, 0.6639], ["La", 0.458, 0.2663, 0.9376], ["O", 0.8292, 0.208, 0.9683], ["O", 0.7073, 0.9127, 0.8259], ["O", 0.6866, 0.9641, 0.7331], ["O", 0.5127, 0.0314, 0.9679], ["O", 0.3228, 0.3384, 0.9038], ["N", 0.8568, 0.6683, 0.9591], ["La", 0.8867, 0.7913, 0.6903], ["Pr", 0.7933, 0.4843, 0.62], ["N", 0.4058, 0.2077, 0.6573], ["Pr", 0.0751, 0.9274, 0.6186], ["Pr", 0.585, 0.1299, 0.8811], ["O", 0.4068, 0.3621, 0.7175]]}, "structure_after_r2scan": {"lattice_angstrom": [[9.228, 5.328, 0.0], [-9.228, 5.328, 0.0], [0.0, 0.0, 48.849]], "sites_fractional": [["Si", 0.9911, 0.4901, 0.5648], ["Si", 0.1756, 0.8272, 0.5629], ["Si", 0.9968, 0.0091, 0.5605], ["Si", 0.1639, 0.3347, 0.5626], ["Si", 0.3417, 0.6682, 0.5599], ["Si", 0.3238, 0.156, 0.5637], ["Si", 0.504, 0.5026, 0.5627], ["Si", 0.6671, 0.8537, 0.5583], ["Si", 0.5212, 0.999, 0.5583], ["Si", 0.6556, 0.3251, 0.5604], ["Si", 0.8375, 0.6763, 0.5636], ["Si", 0.8121, 0.1462, 0.5588], ["C", 0.1649, 0.6581, 0.5496], ["C", 0.3411, 0.9965, 0.5502], ["C", 0.1661, 0.1692, 0.5486], ["C", 0.3345, 0.4984, 0.5489], ["C", 0.497, 0.8293, 0.5445], ["C", 0.4931, 0.3305, 0.5491], ["C", 0.6694, 0.676, 0.5506], ["C", 0.8359, 0.0001, 0.5446], ["C", 0.6666, 0.1716, 0.5451], ["C", 0.8283, 0.5009, 0.5508], ["C", 0.0078, 0.8395, 0.5507], ["C", 0.991, 0.3249, 0.5503], ["Si", 0.1658, 0.6645, 0.5103], ["Si", 0.3356, 0.9995, 0.5103], ["Si", 0.167, 0.1677, 0.51], ["Si", 0.3333, 0.4988, 0.51], ["Si", 0.4989, 0.8323, 0.5075], ["Si", 0.4977, 0.3326, 0.5102], ["Si", 0.6671, 0.6688, 0.5103], ["Si", 0.8344, 0.0002, 0.5076], ["Si", 0.6668, 0.168, 0.5078], ["Si", 0.8326, 0.5004, 0.5107], ["Si", 0.002, 0.8346, 0.5105], ["Si", 0.9977, 0.3311, 0.5104], ["C", 0.1667, 0.5, 0.4967], ["C", 0.3333, 0.8333, 0.4967], ["C", 0.1667, 1.0, 0.4967], ["C", 0.3333, 0.3333, 0.4967], ["C", 0.5, 0.6667, 0.4967], ["C", 0.5, 0.1667, 0.4967], ["C", 0.6667, 0.5, 0.4967], ["C", 0.8333, 0.8333, 0.4967], ["C", 0.6667, 1.0, 0.4967], ["C", 0.8333, 0.3333, 0.4967], ["C", 0.0, 0.6667, 0.4967], ["C", 0.0, 0.1667, 0.4967], ["Si", 0.1667, 0.5, 0.4579], ["Si", 0.3333, 0.8333, 0.4579], ["Si", 0.1667, 1.0, 0.4579], ["Si", 0.3333, 0.3333, 0.4579], ["Si", 0.5, 0.6667, 0.4579], ["Si", 0.5, 0.1667, 0.4579], ["Si", 0.6667, 0.5, 0.4579], ["Si", 0.8333, 0.8333, 0.4579], ["Si", 0.6667, 1.0, 0.4579], ["Si", 0.8333, 0.3333, 0.4579], ["Si", 0.0, 0.6667, 0.4579], ["Si", 0.0, 0.1667, 0.4579], ["C", 0.1667, 0.6667, 0.445], ["C", 0.3333, 0.0, 0.445], ["C", 0.1667, 0.1667, 0.445], ["C", 0.3333, 0.5, 0.445], ["C", 0.5, 0.8333, 0.445], ["C", 0.5, 0.3333, 0.445], ["C", 0.6667, 0.6667, 0.445], ["C", 0.8333, 0.0, 0.445], ["C", 0.6667, 0.1667, 0.445], ["C", 0.8333, 0.5, 0.445], ["C", 0.0, 0.8333, 0.445], ["C", 0.0, 0.3333, 0.445], ["Si", 0.1667, 0.6667, 0.4064], ["Si", 0.3333, 0.0, 0.4064], ["Si", 0.1667, 0.1667, 0.4064], ["Si", 0.3333, 0.5, 0.4064], ["Si", 0.5, 0.8333, 0.4064], ["Si", 0.5, 0.3333, 0.4064], ["Si", 0.6667, 0.6667, 0.4064], ["Si", 0.8333, 0.0, 0.4064], ["Si", 0.6667, 0.1667, 0.4064], ["Si", 0.8333, 0.5, 0.4064], ["Si", 0.0, 0.8333, 0.4064], ["Si", 0.0, 0.3333, 0.4064], ["C", 1.0, 0.5, 0.3936], ["C", 0.1667, 0.8333, 0.3936], ["C", 0.0, 0.0, 0.3936], ["C", 0.1667, 0.3333, 0.3936], ["C", 0.3333, 0.6667, 0.3936], ["C", 0.3333, 0.1667, 0.3936], ["C", 0.5, 0.5, 0.3936], ["C", 0.6667, 0.8333, 0.3936], ["C", 0.5, 1.0, 0.3936], ["C", 0.6667, 0.3333, 0.3936], ["C", 0.8333, 0.6667, 0.3936], ["C", 0.8333, 0.1667, 0.3936], ["Si", 1.0, 0.5, 0.3548], ["Si", 0.1667, 0.8333, 0.3548], ["Si", 0.0, 0.0, 0.3548], ["Si", 0.1667, 0.3333, 0.3548], ["Si", 0.3333, 0.6667, 0.3548], ["Si", 0.3333, 0.1667, 0.3548], ["Si", 0.5, 0.5, 0.3548], ["Si", 0.6667, 0.8333, 0.3548], ["Si", 0.5, 1.0, 0.3548], ["Si", 0.6667, 0.3333, 0.3548], ["Si", 0.8333, 0.6667, 0.3548], ["Si", 0.8333, 0.1667, 0.3548], ["C", 0.1667, 0.6667, 0.3419], ["C", 0.3333, 0.0, 0.3419], ["C", 0.1667, 0.1667, 0.3419], ["C", 0.3333, 0.5, 0.3419], ["C", 0.5, 0.8333, 0.3419], ["C", 0.5, 0.3333, 0.3419], ["C", 0.6667, 0.6667, 0.3419], ["C", 0.8333, 0.0, 0.3419], ["C", 0.6667, 0.1667, 0.3419], ["C", 0.8333, 0.5, 0.3419], ["C", 0.0, 0.8333, 0.3419], ["C", 0.0, 0.3333, 0.3419], ["H", 0.1667, 0.6667, 0.32], ["H", 0.3333, 0.0, 0.32], ["H", 0.1667, 0.1667, 0.32], ["H", 0.3333, 0.5, 0.32], ["H", 0.5, 0.8333, 0.32], ["H", 0.5, 0.3333, 0.32], ["H", 0.6667, 0.6667, 0.32], ["H", 0.8333, 0.0, 0.32], ["H", 0.6667, 0.1667, 0.32], ["H", 0.8333, 0.5, 0.32], ["H", 0.0, 0.8333, 0.32], ["H", 0.0, 0.3333, 0.32], ["Si", 0.0116, 0.5023, 1.0], ["Si", 0.178, 0.8318, 0.0003], ["Si", 0.9965, 0.0009, 0.0006], ["Si", 0.1617, 0.3247, 0.0003], ["Si", 0.3367, 0.6665, 0.0002], ["Si", 0.3225, 0.156, 0.001], ["Si", 0.4935, 0.4951, 0.9983], ["Si", 0.667, 0.8421, 0.9981], ["Si", 0.503, 0.0074, 0.0011], ["Si", 0.6598, 0.3314, 0.0006], ["Si", 0.8401, 0.6653, 0.995], ["Si", 0.8319, 0.1797, 0.0015], ["C", 0.1715, 0.6665, 0.0138], ["C", 0.3348, 0.9993, 0.0142], ["C", 0.1624, 0.1624, 0.0141], ["C", 0.331, 0.4967, 0.0122], ["C", 0.5012, 0.836, 0.0125], ["C", 0.4929, 0.3304, 0.0124], ["C", 0.6681, 0.6682, 0.0087], ["C", 0.8315, 0.0056, 0.0122], ["C", 0.6651, 0.1708, 0.0146], ["C", 0.8361, 0.4992, 0.0107], ["C", 0.0035, 0.8328, 0.0106], ["C", 0.003, 0.3353, 0.014], ["Si", 0.1676, 0.6665, 0.0519], ["Si", 0.3335, 0.9997, 0.0521], ["Si", 0.1658, 0.1658, 0.052], ["Si", 0.3328, 0.4991, 0.0512], ["Si", 0.5003, 0.8337, 0.0513], ["Si", 0.4982, 0.3327, 0.0513], ["Si", 0.6671, 0.6669, 0.0499], ["Si", 0.8326, 0.001, 0.0513], ["Si", 0.6663, 0.1674, 0.0523], ["Si", 0.8341, 0.5002, 0.0505], ["Si", 0.0006, 0.8327, 0.0505], ["Si", 0.0007, 0.3338, 0.052], ["C", 0.1667, 0.5, 0.0643], ["C", 0.3333, 0.8333, 0.0643], ["C", 0.1667, 1.0, 0.0643], ["C", 0.3333, 0.3333, 0.0643], ["C", 0.5, 0.6667, 0.0643], ["C", 0.5, 0.1667, 0.0643], ["C", 0.6667, 0.5, 0.0643], ["C", 0.8333, 0.8333, 0.0643], ["C", 0.6667, 1.0, 0.0643], ["C", 0.8333, 0.3333, 0.0643], ["C", 0.0, 0.6667, 0.0643], ["C", 0.0, 0.1667, 0.0643], ["Si", 0.1667, 0.5, 0.1031], ["Si", 0.3333, 0.8333, 0.1031], ["Si", 0.1667, 1.0, 0.1031], ["Si", 0.3333, 0.3333, 0.1031], ["Si", 0.5, 0.6667, 0.1031], ["Si", 0.5, 0.1667, 0.1031], ["Si", 0.6667, 0.5, 0.1031], ["Si", 0.8333, 0.8333, 0.1031], ["Si", 0.6667, 1.0, 0.1031], ["Si", 0.8333, 0.3333, 0.1031], ["Si", 0.0, 0.6667, 0.1031], ["Si", 0.0, 0.1667, 0.1031], ["C", 0.1667, 0.6667, 0.116], ["C", 0.3333, 0.0, 0.116], ["C", 0.1667, 0.1667, 0.116], ["C", 0.3333, 0.5, 0.116], ["C", 0.5, 0.8333, 0.116], ["C", 0.5, 0.3333, 0.116], ["C", 0.6667, 0.6667, 0.116], ["C", 0.8333, 0.0, 0.116], ["C", 0.6667, 0.1667, 0.116], ["C", 0.8333, 0.5, 0.116], ["C", 0.0, 0.8333, 0.116], ["C", 0.0, 0.3333, 0.116], ["Si", 0.1667, 0.6667, 0.1546], ["Si", 0.3333, 0.0, 0.1546], ["Si", 0.1667, 0.1667, 0.1546], ["Si", 0.3333, 0.5, 0.1546], ["Si", 0.5, 0.8333, 0.1546], ["Si", 0.5, 0.3333, 0.1546], ["Si", 0.6667, 0.6667, 0.1546], ["Si", 0.8333, 0.0, 0.1546], ["Si", 0.6667, 0.1667, 0.1546], ["Si", 0.8333, 0.5, 0.1546], ["Si", 0.0, 0.8333, 0.1546], ["Si", 0.0, 0.3333, 0.1546], ["C", 1.0, 0.5, 0.1674], ["C", 0.1667, 0.8333, 0.1674], ["C", 0.0, 0.0, 0.1674], ["C", 0.1667, 0.3333, 0.1674], ["C", 0.3333, 0.6667, 0.1674], ["C", 0.3333, 0.1667, 0.1674], ["C", 0.5, 0.5, 0.1674], ["C", 0.6667, 0.8333, 0.1674], ["C", 0.5, 1.0, 0.1674], ["C", 0.6667, 0.3333, 0.1674], ["C", 0.8333, 0.6667, 0.1674], ["C", 0.8333, 0.1667, 0.1674], ["Si", 1.0, 0.5, 0.2062], ["Si", 0.1667, 0.8333, 0.2062], ["Si", 0.0, 0.0, 0.2062], ["Si", 0.1667, 0.3333, 0.2062], ["Si", 0.3333, 0.6667, 0.2062], ["Si", 0.3333, 0.1667, 0.2062], ["Si", 0.5, 0.5, 0.2062], ["Si", 0.6667, 0.8333, 0.2062], ["Si", 0.5, 1.0, 0.2062], ["Si", 0.6667, 0.3333, 0.2062], ["Si", 0.8333, 0.6667, 0.2062], ["Si", 0.8333, 0.1667, 0.2062], ["C", 0.1667, 0.6667, 0.2191], ["C", 0.3333, 0.0, 0.2191], ["C", 0.1667, 0.1667, 0.2191], ["C", 0.3333, 0.5, 0.2191], ["C", 0.5, 0.8333, 0.2191], ["C", 0.5, 0.3333, 0.2191], ["C", 0.6667, 0.6667, 0.2191], ["C", 0.8333, 0.0, 0.2191], ["C", 0.6667, 0.1667, 0.2191], ["C", 0.8333, 0.5, 0.2191], ["C", 0.0, 0.8333, 0.2191], ["C", 0.0, 0.3333, 0.2191], ["H", 0.1667, 0.6667, 0.241], ["H", 0.3333, 0.0, 0.241], ["H", 0.1667, 0.1667, 0.241], ["H", 0.3333, 0.5, 0.241], ["H", 0.5, 0.8333, 0.241], ["H", 0.5, 0.3333, 0.241], ["H", 0.6667, 0.6667, 0.241], ["H", 0.8333, 0.0, 0.241], ["H", 0.6667, 0.1667, 0.241], ["H", 0.8333, 0.5, 0.241], ["H", 0.0, 0.8333, 0.241], ["H", 0.0, 0.3333, 0.241], ["N", 0.7757, 0.9459, 0.6543], ["O", 0.9608, 0.9735, 0.9069], ["La", 0.6352, 0.0153, 0.6818], ["O", 0.4447, 0.6122, 0.7726], ["N", 0.7164, 0.24, 0.6526], ["O", 0.8512, 0.6969, 0.5974], ["N", 0.9586, 0.6535, 0.7164], ["O", 0.9924, 0.9583, 0.7195], ["O", 0.9772, 0.3314, 0.9132], ["Pr", 0.7684, 0.9062, 0.8741], ["La", 0.908, 0.1701, 0.6291], ["Pr", 0.4253, 0.5488, 0.8722], ["N", 0.3088, 0.9413, 0.7276], ["O", 0.2071, 0.8265, 0.9672], ["Pr", 0.8859, 0.0621, 0.7442], ["Pr", 0.5903, 0.3397, 0.6797], ["N", 0.6662, 0.9997, 0.5838], ["O", 0.3177, 0.048, 0.9081], ["La", 0.3355, 0.3276, 0.6236], ["O", 0.3842, 0.5547, 0.6465], ["O", 0.6647, 0.9959, 0.9051], ["La", 0.6616, 0.6743, 0.9385], ["Pr", 0.2667, 0.3715, 0.7548], ["O", 0.9756, 0.13, 0.8542], ["Pr", 0.2112, 0.472, 0.9364], ["O", 0.075, 0.8769, 0.665], ["O", 0.6457, 0.3383, 0.9048], ["Pr", 0.8714, 0.0924, 0.9382], ["O", 0.5979, 0.5389, 0.833], ["La", 0.7381, 0.5019, 0.8649], ["O", 0.2236, 0.1018, 0.8396], ["O", 0.4775, 0.4811, 0.964], ["N", 0.2908, 0.1215, 0.5978], ["Pr", 0.6507, 0.6964, 0.7985], ["N", 0.9801, 0.4751, 0.5998], ["O", 0.9645, 0.0247, 0.5933], ["Pr", 0.7081, 0.1025, 0.8126], ["O", 0.3876, 0.6976, 0.5924], ["O", 0.2988, 0.6455, 0.7179], ["O", 0.0432, 0.509, 0.9667], ["O", 0.3505, 0.6674, 0.9665], ["O", 0.6755, 0.2609, 0.7165], ["La", 0.0804, 0.8944, 0.9418], ["O", 0.1031, 0.5397, 0.6698], ["O", 0.5383, 0.0765, 0.7793], ["N", 0.2377, 0.1576, 0.7754], ["O", 0.6295, 0.2833, 0.5931], ["Pr", 0.2051, 0.719, 0.8404], ["Pr", 0.2666, 0.4719, 0.6865], ["La", 0.0681, 0.8375, 0.7518], ["Pr", 0.8395, 0.4242, 0.9414], ["O", 0.9204, 0.1792, 0.7877], ["O", 0.1643, 0.3487, 0.5963], ["La", 0.9277, 0.4298, 0.7075], ["Pr", 0.1835, 0.1151, 0.6874], ["Pr", 0.3491, 0.0505, 0.808], ["La", 0.5838, 0.7535, 0.6266], ["O", 0.2179, 0.517, 0.8469], ["La", 0.4681, 0.0696, 0.6237], ["Pr", 0.9815, 0.3533, 0.8656], ["Pr", 0.0331, 0.0705, 0.8087], ["N", 0.7342, 0.2558, 0.8495], ["O", 0.29, 0.1237, 0.9681], ["O", 0.9871, 0.5914, 0.8629], ["O", 0.6695, 0.8659, 0.9638], ["O", 0.5226, 0.5108, 0.5962], ["O", 0.1461, 0.2989, 0.9673], ["La", 0.1726, 0.1292, 0.8816], ["O", 0.3666, 0.6664, 0.9051], ["N", 0.6724, 0.6657, 0.89], ["O", 0.1862, 0.8111, 0.5968], ["O", 0.0624, 0.3024, 0.7248], ["O", 0.6398, 0.3287, 0.9671], ["O", 0.9811, 0.9985, 0.9669], ["Pr", 0.2278, 0.7909, 0.6869], ["O", 0.8861, 0.8733, 0.7785], ["N", 0.4302, 0.8669, 0.6541], ["O", 0.1901, 0.8136, 0.7971], ["La", 0.4281, 0.8618, 0.9373], ["O", 0.1244, 0.2455, 0.6573], ["Pr", 0.1983, 0.6045, 0.6224], ["Pr", 0.4603, 0.1695, 0.7425], ["La", 0.4296, 0.8086, 0.7503], ["O", 0.4202, 0.9493, 0.8447], ["O", 0.7148, 0.567, 0.6593], ["La", 0.4432, 0.2701, 0.9367], ["O", 0.8274, 0.2168, 0.9689], ["O", 0.6947, 0.8856, 0.8268], ["O", 0.653, 0.9277, 0.7294], ["O", 0.5132, 0.0273, 0.9681], ["O", 0.3135, 0.3564, 0.903], ["N", 0.8536, 0.663, 0.959], ["La", 0.8523, 0.7662, 0.687], ["Pr", 0.783, 0.4679, 0.6204], ["N", 0.3831, 0.1791, 0.6576], ["Pr", 0.0654, 0.9134, 0.6173], ["Pr", 0.555, 0.1076, 0.8808], ["O", 0.3692, 0.3224, 0.716]]}, "definitions": "The barrier for holes is the channel's valence edge less the insulator's, and that for electrons is the insulator's conduction edge less the channel's. By our own rule, the glass's valence edge passes over one filled level for every 20 anions, which in oxides usually puts it 0.2 to 0.7 eV under the highest, and with nitrogen can put it further. Its conduction edge passes over up to as many empty levels that are spread over fewer than ten atoms.", "run_times": ["r²SCAN and HSE06 on the channel's crystal in our DFT code (8 atoms): 8 s on 16 vCPUs (Intel Xeon).", "melt, quench and vibrations of the glass with PET-MAD, 6 runs (90 atoms): 618 to 2,422 s each on 4 vCPUs (AMD EPYC, Intel Xeon).", "r²SCAN relaxation of the glass in our DFT code, 6 runs (90 atoms): 426 to 1,039 s each on 16 vCPUs (Intel Xeon).", "levels of the glass in our DFT code, once with HSE06 and twice with dielectric-dependent PBE0, 6 runs (90 atoms): 264 to 1,221 s each on 16 vCPUs (AMD EPYC, Intel Xeon).", "melt and quench of the insulator on the channel with PET-MAD, 10 runs (266 atoms): 526 to 1,478 s each on 16 vCPUs (AMD EPYC, Intel Xeon).", "r²SCAN relaxation of the stack in our DFT code, 10 runs (362 atoms): 321 to 857 s each on 16 vCPUs (AMD EPYC, Intel Xeon)."]}